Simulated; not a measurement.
{"series": "Hf0.5Zr0.5O2 with 2n La on cation sites, n Ti on cation sites and n anion vacancies, in a cell of 32 formula units, stress-free", "what_changes": "the number n", "about": "These values are gathered from the members' own records, and the series may have further members that aren't given here. A pair of members is compared in the methods that have both. The methods disagree on it if two put it in opposite orders, each by more than any stated margin, and it's otherwise too close to tell if one is within that margin. Signs are counted likewise. A percentage is null where the mean size is within the margin. Agreement between methods doesn't show that they're right.", "quantities": [{"quantity": "the monoclinic (P2₁/c) phase's energy over the polar phase's, in meV per formula unit", "methods_and_checks": ["DFT, from structures that the learned potential PET-MAD proposed. Each semilocal functional has its own relaxations, and any other method is a single point on those of r²SCAN+rVV10. The nearest checks against measurements follow, for r²SCAN+rVV10. The tetragonal phase's energy over the monoclinic's at 0 K, against the heats of that change in hot HfO2 and ZrO2: 28% too high on 2 values (mark 30%); the change is 98% off. This missed our marks. Whether the dopants with which one lab found a high remanent polarisation (Y, La, Sr, Ba, Nd, Sm and Er) favour polar over monoclinic HfO2, at 6.25%, more than those with a low one (Al, Ga, In, Mg, Co and Ni): 42 of 42 pairs go the right way. This met our marks. The order within either group wasn't tested. Which way HfO2's phases move with more Y, Sr, Ba, Mg or Ce, against experiment: 5 of 6 go the right way. This met our marks. The wrong one is Mg's."], "members": [{"member": "n = 0 (Hf16Zr16O64)", "r²SCAN+rVV10": -38.9, "r²SCAN": -55.7, "PBEsol": -56.4, "LDA": -44.2, "HSE06": -65.6}, {"member": "n = 1 (Zr15Hf14La2TiO63)", "r²SCAN+rVV10": -15.7, "r²SCAN": -32.8, "PBEsol": -34.0, "LDA": -19.3, "HSE06": -46.4}, {"member": "n = 2 (Hf13Zr13La4Ti2O62)", "r²SCAN": -12.5, "PBEsol": -12.3, "LDA": -2.5, "HSE06": -20.3}]}, {"quantity": "the tetragonal (P4₂/nmc) phase's energy over the polar phase's, in meV per formula unit", "methods_and_checks": ["DFT, from structures that the learned potential PET-MAD proposed. Each semilocal functional has its own relaxations, and any other method is a single point on those of r²SCAN+rVV10. The nearest checks against measurements follow, for r²SCAN+rVV10. The tetragonal phase's energy over the monoclinic's at 0 K, against the heats of that change in hot HfO2 and ZrO2: 28% too high on 2 values (mark 30%); the change is 98% off. This missed our marks. Whether the dopants with which one lab found a high remanent polarisation (Y, La, Sr, Ba, Nd, Sm and Er) favour polar over monoclinic HfO2, at 6.25%, more than those with a low one (Al, Ga, In, Mg, Co and Ni): 42 of 42 pairs go the right way. This met our marks. The order within either group wasn't tested. Which way HfO2's phases move with more Y, Sr, Ba, Mg or Ce, against experiment: 5 of 6 go the right way. This met our marks. The wrong one is Mg's."], "members": [{"member": "n = 0 (Hf16Zr16O64)", "r²SCAN+rVV10": 53.9, "r²SCAN": 56.4, "PBEsol": 50.5, "LDA": 39.2, "HSE06": 54.2}, {"member": "n = 1 (Zr15Hf14La2TiO63)", "r²SCAN+rVV10": 6.7, "r²SCAN": 7.5, "PBEsol": 2.9, "LDA": -5.3, "HSE06": 1.7}, {"member": "n = 2 (Hf13Zr13La4Ti2O62)", "note": "Its own record lists a doubt. The cell that is listed as tetragonal is so only on average. It has distorted with the cell's own period, and only 36% of the Hf and Zr that could have eight bonds keep them. An undistorted tetragonal phase would lie higher.", "r²SCAN": -25.6, "PBEsol": -30.3, "LDA": -40.4, "HSE06": -28.1}]}, {"quantity": "the polar phase's gap, in eV", "methods_and_checks": ["DFT, from structures that the learned potential PET-MAD proposed. Each semilocal functional has its own relaxations, and any other method is a single point on those of r²SCAN+rVV10. The gap counts a defect's level. The nearest checks against measurements follow. The HSE06 gap, against a film of Hf0.5Zr0.5O2: 6% too high on 1 value (mark 10%). This met our marks."], "members": [{"member": "n = 0 (Hf16Zr16O64)", "r²SCAN+rVV10": 4.58, "r²SCAN": 4.58, "PBEsol": 4.03, "LDA": 4.05, "HSE06": 5.72}, {"member": "n = 1 (Zr15Hf14La2TiO63)", "r²SCAN+rVV10": 3.39, "r²SCAN": 3.39, "PBEsol": 3.03, "LDA": 3.04, "HSE06": 4.66}, {"member": "n = 2 (Hf13Zr13La4Ti2O62)", "r²SCAN+rVV10": 3.15, "r²SCAN": 3.14, "PBEsol": 2.77, "LDA": 2.77, "HSE06": 4.42}], "agreement": {"margin": 0.03, "all methods": {"on_each_member's_sign": {"agree": 3, "disagree": 0}, "on_each_pair's_order": {"agree": 3, "disagree": 0}}, "r²SCAN against r²SCAN+rVV10": {"on_each_member's_sign": {"agree": 3, "disagree": 0}, "on_each_pair's_order": {"agree": 3, "disagree": 0}, "mean_difference": -0.00333, "mean_absolute_difference_as_percent_of_the_mean_size": 0.1, "mean_absolute_difference_in_changes_between_members_as_percent_of_their_mean_size": 0.7}, "PBEsol against r²SCAN+rVV10": {"on_each_member's_sign": {"agree": 3, "disagree": 0}, "on_each_pair's_order": {"agree": 3, "disagree": 0}, "mean_difference": -0.43, "mean_absolute_difference_as_percent_of_the_mean_size": 11.6, "mean_absolute_difference_in_changes_between_members_as_percent_of_their_mean_size": 13.3}, "LDA against r²SCAN+rVV10": {"on_each_member's_sign": {"agree": 3, "disagree": 0}, "on_each_pair's_order": {"agree": 3, "disagree": 0}, "mean_difference": -0.42, "mean_absolute_difference_as_percent_of_the_mean_size": 11.3, "mean_absolute_difference_in_changes_between_members_as_percent_of_their_mean_size": 12.6}, "HSE06 against r²SCAN+rVV10": {"on_each_member's_sign": {"agree": 3, "disagree": 0}, "on_each_pair's_order": {"agree": 3, "disagree": 0}, "mean_difference": 1.23, "mean_absolute_difference_as_percent_of_the_mean_size": 33.1, "mean_absolute_difference_in_changes_between_members_as_percent_of_their_mean_size": 9.1}}}, {"quantity": "the barrier to uniform reversal by the tetragonal structure, in meV per formula unit", "methods_and_checks": ["DFT, from structures that the learned potential PET-MAD proposed. Each semilocal functional has its own relaxations, and any other method is a single point on those of r²SCAN+rVV10. A barrier is its top over the starting state, so it leaves out the larger climb from any lower structure on the way. Barriers have no measured values. The nearest checks against measurements follow, for r²SCAN+rVV10. The steepest slope of a uniform reversal's energy against its polarisation, on the route where it's least, against the coercive fields along c of (111) HfO2 films with Ce, Y or Zr: 7.7 times as large on 5 values (mark 50%). This missed our marks. Films switch by nuclei and moving walls."], "members": [{"member": "n = 0 (Hf16Zr16O64)", "r²SCAN+rVV10": 62.2, "r²SCAN": 61.1, "PBEsol": 59.2, "LDA": 56.9, "HSE06": 59.4}, {"member": "n = 1 (Zr15Hf14La2TiO63)", "r²SCAN+rVV10": 34.1, "r²SCAN": 31.2, "PBEsol": 30.7, "LDA": 30.9, "HSE06": 27.3}, {"member": "n = 2 (Hf13Zr13La4Ti2O62)", "note": "No value, as the reversed state relaxed to a structure nearer to the tetragonal phase."}], "agreement": {"margin": 2.0, "all methods": {"on_each_member's_sign": {"agree": 2, "disagree": 0}, "on_each_pair's_order": {"agree": 1, "disagree": 0}}, "r²SCAN against r²SCAN+rVV10": {"on_each_member's_sign": {"agree": 2, "disagree": 0}, "on_each_pair's_order": {"agree": 1, "disagree": 0}, "mean_difference": -2.0, "mean_absolute_difference_as_percent_of_the_mean_size": 4.2, "mean_absolute_difference_in_changes_between_members_as_percent_of_their_mean_size": 6.4}, "PBEsol against r²SCAN+rVV10": {"on_each_member's_sign": {"agree": 2, "disagree": 0}, "on_each_pair's_order": {"agree": 1, "disagree": 0}, "mean_difference": -3.2, "mean_absolute_difference_as_percent_of_the_mean_size": 6.6, "mean_absolute_difference_in_changes_between_members_as_percent_of_their_mean_size": 1.4}, "LDA against r²SCAN+rVV10": {"on_each_member's_sign": {"agree": 2, "disagree": 0}, "on_each_pair's_order": {"agree": 1, "disagree": 0}, "mean_difference": -4.25, "mean_absolute_difference_as_percent_of_the_mean_size": 8.8, "mean_absolute_difference_in_changes_between_members_as_percent_of_their_mean_size": 7.5}, "HSE06 against r²SCAN+rVV10": {"on_each_member's_sign": {"agree": 2, "disagree": 0}, "on_each_pair's_order": {"agree": 1, "disagree": 0}, "mean_difference": -4.8, "mean_absolute_difference_as_percent_of_the_mean_size": 10.0, "mean_absolute_difference_in_changes_between_members_as_percent_of_their_mean_size": 14.2}}}, {"quantity": "the barrier to uniform reversal across the cation planes, in meV per formula unit", "methods_and_checks": ["DFT, from structures that the learned potential PET-MAD proposed. Each semilocal functional has its own relaxations, and any other method is a single point on those of r²SCAN+rVV10. A barrier is its top over the starting state, so it leaves out the larger climb from any lower structure on the way. Barriers have no measured values. The nearest checks against measurements follow, for r²SCAN+rVV10. The steepest slope of a uniform reversal's energy against its polarisation, on the route where it's least, against the coercive fields along c of (111) HfO2 films with Ce, Y or Zr: 7.7 times as large on 5 values (mark 50%). This missed our marks. Films switch by nuclei and moving walls."], "members": [{"member": "n = 0 (Hf16Zr16O64)", "r²SCAN+rVV10": 148.2, "r²SCAN": 161.8, "PBEsol": 152.4, "LDA": 148.3, "HSE06": 181.5}, {"member": "n = 1 (Zr15Hf14La2TiO63)", "r²SCAN+rVV10": 130.6, "r²SCAN": 142.3, "PBEsol": 132.8, "LDA": 129.7, "HSE06": 159.6}, {"member": "n = 2 (Hf13Zr13La4Ti2O62)", "note": "Its own record lists a doubt. On the route across the cation planes, in r²SCAN+rVV10, r²SCAN, PBEsol and LDA, an atom ends on another site than its own, as when it fills a vacancy. That hop is part of the route's energies and of the charge that it moves.", "r²SCAN+rVV10": 180.5, "r²SCAN": 188.3, "PBEsol": 175.7, "LDA": 178.1, "HSE06": 200.0}], "agreement": {"margin": 2.0, "all methods": {"on_each_member's_sign": {"agree": 3, "disagree": 0}, "on_each_pair's_order": {"agree": 3, "disagree": 0}}, "r²SCAN against r²SCAN+rVV10": {"on_each_member's_sign": {"agree": 3, "disagree": 0}, "on_each_pair's_order": {"agree": 3, "disagree": 0}, "mean_difference": 11.0, "mean_absolute_difference_as_percent_of_the_mean_size": 7.2, "mean_absolute_difference_in_changes_between_members_as_percent_of_their_mean_size": 11.6}, "PBEsol against r²SCAN+rVV10": {"on_each_member's_sign": {"agree": 3, "disagree": 0}, "on_each_pair's_order": {"agree": 3, "disagree": 0}, "mean_difference": 0.533, "mean_absolute_difference_as_percent_of_the_mean_size": 2.4, "mean_absolute_difference_in_changes_between_members_as_percent_of_their_mean_size": 18.0}, "LDA against r²SCAN+rVV10": {"on_each_member's_sign": {"agree": 3, "disagree": 0}, "on_each_pair's_order": {"agree": 3, "disagree": 0}, "mean_difference": -1.07, "mean_absolute_difference_as_percent_of_the_mean_size": 0.7, "mean_absolute_difference_in_changes_between_members_as_percent_of_their_mean_size": 5.0}, "HSE06 against r²SCAN+rVV10": {"on_each_member's_sign": {"agree": 3, "disagree": 0}, "on_each_pair's_order": {"agree": 3, "disagree": 0}, "mean_difference": 27.3, "mean_absolute_difference_as_percent_of_the_mean_size": 17.8, "mean_absolute_difference_in_changes_between_members_as_percent_of_their_mean_size": 27.7}}}, {"quantity": "the barrier on the lowest free path found, in meV per formula unit", "methods_and_checks": ["DFT, from structures that the learned potential PET-MAD proposed. Each semilocal functional has its own relaxations, and any other method is a single point on those of r²SCAN+rVV10. A barrier is its top over the starting state, so it leaves out the larger climb from any lower structure on the way. On a free path the rows of atoms needn't reverse in step, so its barrier depends on the cell's size. The main method is r²SCAN+rVV10. The other methods have only the saddle that is highest in the main one. Barriers have no measured values. The nearest checks against measurements follow, for r²SCAN+rVV10. The steepest slope of a uniform reversal's energy against its polarisation, on the route where it's least, against the coercive fields along c of (111) HfO2 films with Ce, Y or Zr: 7.7 times as large on 5 values (mark 50%). This missed our marks. Films switch by nuclei and moving walls."], "members": [{"member": "n = 0 (Hf16Zr16O64)", "r²SCAN+rVV10": 56.8, "r²SCAN": 61.4, "PBEsol": 56.3, "LDA": 55.9}, {"member": "n = 1 (Zr15Hf14La2TiO63)", "r²SCAN+rVV10": 22.7, "r²SCAN": 21.0, "PBEsol": 19.4, "LDA": 17.7, "HSE06": 16.5}, {"member": "n = 2 (Hf13Zr13La4Ti2O62)", "note": "Not every route had a reversed state to search towards. The free path began as the route with the layers changing roles. Its own record lists a doubt. On the route with the layers changing roles, in r²SCAN+rVV10 and LDA, an atom ends on another site than its own, as when it fills a vacancy. That hop is part of the route's energies and of the charge that it moves.", "r²SCAN+rVV10": 36.2, "r²SCAN": 38.9, "PBEsol": 36.1, "LDA": 33.7, "HSE06": 41.8}]}, {"quantity": "the polarisation that reverses by the tetragonal structure, in μC/cm²", "methods_and_checks": ["DFT, from structures that the learned potential PET-MAD proposed. Each semilocal functional has its own relaxations, and any other method is a single point on those of r²SCAN+rVV10. The nearest checks against measurements follow, for r²SCAN+rVV10. The polarisation by the tetragonal route, against spontaneous ones inferred from Y-doped HfO2 films: 12% off on 3 values (mark 20%). This met our marks. That polarisation, against √3 times the remanent one of (111) HfO2 films with Ce, Y or Zr: 2.1 times as large on 5 values (mark 20%); the changes are 46% off; 2 of 2 go the right way. This missed our marks. A remanent value counts only the part of a film that is polar and switches."], "members": [{"member": "n = 0 (Hf16Zr16O64)", "r²SCAN+rVV10": 53.8, "r²SCAN": 52.0, "PBEsol": 54.5, "LDA": 56.7}, {"member": "n = 1 (Zr15Hf14La2TiO63)", "r²SCAN+rVV10": 47.3, "r²SCAN": 45.3, "PBEsol": 47.7, "LDA": 49.6}, {"member": "n = 2 (Hf13Zr13La4Ti2O62)", "note": "No value, as the reversed state relaxed to a structure nearer to the tetragonal phase."}], "agreement": {"margin": 0.3, "all methods": {"on_each_member's_sign": {"agree": 2, "disagree": 0}, "on_each_pair's_order": {"agree": 1, "disagree": 0}}, "r²SCAN against r²SCAN+rVV10": {"on_each_member's_sign": {"agree": 2, "disagree": 0}, "on_each_pair's_order": {"agree": 1, "disagree": 0}, "mean_difference": -1.9, "mean_absolute_difference_as_percent_of_the_mean_size": 3.8, "mean_absolute_difference_in_changes_between_members_as_percent_of_their_mean_size": 3.1}, "PBEsol against r²SCAN+rVV10": {"on_each_member's_sign": {"agree": 2, "disagree": 0}, "on_each_pair's_order": {"agree": 1, "disagree": 0}, "mean_difference": 0.55, "mean_absolute_difference_as_percent_of_the_mean_size": 1.1, "mean_absolute_difference_in_changes_between_members_as_percent_of_their_mean_size": 4.6}, "LDA against r²SCAN+rVV10": {"on_each_member's_sign": {"agree": 2, "disagree": 0}, "on_each_pair's_order": {"agree": 1, "disagree": 0}, "mean_difference": 2.6, "mean_absolute_difference_as_percent_of_the_mean_size": 5.1, "mean_absolute_difference_in_changes_between_members_as_percent_of_their_mean_size": 9.2}}}, {"quantity": "the polarisation that reverses across the cation planes, in μC/cm²", "methods_and_checks": ["DFT, from structures that the learned potential PET-MAD proposed. Each semilocal functional has its own relaxations, and any other method is a single point on those of r²SCAN+rVV10. The nearest checks against measurements follow, for r²SCAN+rVV10. The polarisation by the tetragonal route, against spontaneous ones inferred from Y-doped HfO2 films: 12% off on 3 values (mark 20%). This met our marks. That polarisation, against √3 times the remanent one of (111) HfO2 films with Ce, Y or Zr: 2.1 times as large on 5 values (mark 20%); the changes are 46% off; 2 of 2 go the right way. This missed our marks. A remanent value counts only the part of a film that is polar and switches."], "members": [{"member": "n = 0 (Hf16Zr16O64)", "r²SCAN+rVV10": 67.3, "r²SCAN": 68.5, "PBEsol": 67.0, "LDA": 66.7}, {"member": "n = 1 (Zr15Hf14La2TiO63)", "r²SCAN+rVV10": 66.5, "r²SCAN": 68.1, "PBEsol": 66.6, "LDA": 66.6}, {"member": "n = 2 (Hf13Zr13La4Ti2O62)", "note": "Its own record lists a doubt. On the route across the cation planes, in r²SCAN+rVV10, r²SCAN, PBEsol and LDA, an atom ends on another site than its own, as when it fills a vacancy. That hop is part of the route's energies and of the charge that it moves.", "r²SCAN+rVV10": 74.7, "r²SCAN": 75.4, "PBEsol": 75.0, "LDA": 76.8}], "agreement": {"margin": 0.3, "all methods": {"on_each_member's_sign": {"agree": 3, "disagree": 0}, "on_each_pair's_order": {"agree": 2, "disagree": 0, "too_close_to_tell": 1}}, "r²SCAN against r²SCAN+rVV10": {"on_each_member's_sign": {"agree": 3, "disagree": 0}, "on_each_pair's_order": {"agree": 3, "disagree": 0}, "mean_difference": 1.17, "mean_absolute_difference_as_percent_of_the_mean_size": 1.7, "mean_absolute_difference_in_changes_between_members_as_percent_of_their_mean_size": 11.0}, "PBEsol against r²SCAN+rVV10": {"on_each_member's_sign": {"agree": 3, "disagree": 0}, "on_each_pair's_order": {"agree": 3, "disagree": 0}, "mean_difference": 0.0333, "mean_absolute_difference_as_percent_of_the_mean_size": 0.3, "mean_absolute_difference_in_changes_between_members_as_percent_of_their_mean_size": 7.3}, "LDA against r²SCAN+rVV10": {"on_each_member's_sign": {"agree": 3, "disagree": 0}, "on_each_pair's_order": {"agree": 2, "disagree": 0, "too_close_to_tell": 1}, "mean_difference": 0.533, "mean_absolute_difference_as_percent_of_the_mean_size": 1.3, "mean_absolute_difference_in_changes_between_members_as_percent_of_their_mean_size": 32.9}}}]}